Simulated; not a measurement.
{"formula": "InGaP2", "space_group": "R3m", "property": "core-level binding energy in X-ray photoemission", "of": {"line": "P 2p3/2"}, "method": {"name": "HSE06 without the valence electrons' spin–orbit coupling, with a core electron taken out of one atom in a supercell of 48 atoms, and the valence electrons relaxed (ΔSCF)", "program": "dft", "known_error": "In our tests without moments, this calculation in HSE06 missed 25 measured lines of B to Ti by 0.45 eV on average, mostly on the low side."}, "notes": ["The hole leaves the supercell charged. The DFT code adds 0.21 eV for its periodic images, with the electrons' permittivity of 9.7 to 9.8 that it gives in r²SCAN.", "Counted from the valence band's top, an energy tells as much of that top as of the atom's charge, and a spectrum that is counted from the Fermi level would lie higher.", "The sites of P are numbered as the structure lists them, and a value without a site is the mean over its atoms.", "The energies are the calculation's own, with no measured line to set their scale. In the supercell, the DFT code's search for a lower state of the electrons was off. Satellites, vibrations and surfaces are left out."], "caution": "The crystal's structure or ground state is in some doubt; see the notes after the results.", "values": {"binding_energy_from_the_valence_band_top_eV": 128.0, "binding_energy_from_the_valence_band_top_by_site_eV": {"P1": 128.19, "P2": 127.81}, "counted_from": "the valence band's top"}, "structure": {"cell": {"a": 4.014, "c": 19.761}, "sites": [["In", "3a", 0, 0, 0], ["Ga", "3a", 0, 0, 0.4997], ["P", "3a", 0, 0, 0.1293], ["P", "3a", 0, 0, 0.6187]], "relaxed_in": "r²SCAN", "starting_structure": "a calculated one from the Materials Project"}, "ground_state": {"method": "r²SCAN", "program": "dft", "energy_above_hull_meV_per_atom": 42, "magnetic_order": "none"}, "notes_on_the_results": {"notes": ["The same calculation in plain r²SCAN gives a mean of 130.07 eV. Part of that difference is the core's own, and alike in all of the element's crystals.", "The remaining notes are on the crystal's structure and ground state.", "Another structure of this formula, one from Alexandria in space group I-42d, lies 30 meV per atom below the crystal.", "At its size, the gap in r²SCAN is typically 20 to 40% too narrow, by our tests, and can be under half the real one."]}, "run_times": {"this_property": ["HSE06 single point (4 atoms, 96 k-points): 15 s on 16 vCPUs (AMD EPYC).", "r²SCAN DFPT permittivity and Born charges with their ground state (4 atoms, 392 k-points, 1,323-point k-mesh for the density and further k-points of its own for the field's response): 27 s on 16 vCPUs (AMD EPYC).", "pydefect, image-charge correction: 2 s on 4 vCPUs (AMD EPYC).", "HSE06 ΔSCF core-level binding energy from a ground state and a spin-polarised core-hole run, 2 runs (48 atoms, 8 k-points): 22 to 33 min each on 32 vCPUs (Intel Xeon).", "r²SCAN single point (4 atoms, 96 k-points): 6 s on 4 vCPUs (AMD EPYC).", "r²SCAN ΔSCF core-level binding energy from a ground state and a spin-polarised core-hole run, 2 runs (48 atoms, 8 k-points): 73 to 81 s each on 16 vCPUs (AMD EPYC).", "Together these used 30 vCPU-hours."]}}